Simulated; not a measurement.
{"formula": "C12H13Cl3O", "space_group": "P2_1", "property": "electric field gradients and quadrupole couplings", "method": {"name": "r²SCAN+rVV10", "program": "dft", "known_error": "In our tests on 74 crystals, 83 quadrupole couplings of various elements lay typically 10% from the measured ones, and within 25% four times in five, though small ones can be far off."}, "notes": ["The gradients are for atoms at rest. Vzz is the tensor's principal value of largest size. A coupling is the size of eQVzz/h, for the isotope's tabulated quadrupole moment Q (Stone, IAEA, INDC(NDS)-0833, 2021). A site's number counts its element's sites in the structure's order.", "Our tests had no ²H. Where water or a CH₃, NH₃ or NH₄ group turns, a measured coupling is an average, and can be far smaller.", "The remaining notes are on the crystal's structure and ground state.", "In a crystal of molecules, the gap in r²SCAN+rVV10 was typically 35 to 45% narrower than by G₀W₀ in our tests."], "structure": {"cell": {"a": 9.88, "b": 6.217, "c": 10.765, "beta": 112.51}, "sites": [["C", "2a", 0.0092, 0, 0.3164], ["C", "2a", 0.1213, 0.8361, 0.3132], ["C", "2a", 0.1508, 0.4341, 0.7448], ["C", "2a", 0.2485, 0.5929, 0.7073], ["C", "2a", 0.2779, 0.9145, 0.3809], ["C", "2a", 0.2924, 0.1217, 0.0615], ["C", "2a", 0.3624, 0.2857, 0.1513], ["C", "2a", 0.3722, 0.9484, 0.0441], ["C", "2a", 0.3907, 0.7389, 0.3981], ["C", "2a", 0.4071, 0.5987, 0.7906], ["C", "2a", 0.4777, 0.4375, 0.8838], ["C", "2a", 0.4885, 0.773, 0.7737], ["H", "2a", 0.0364, 0.0459, 0.421], ["H", "2a", 0.1053, 0.6911, 0.3631], ["H", "2a", 0.1871, 0.4113, 0.8532], ["H", "2a", 0.1751, 0.1277, 0.0059], ["H", "2a", 0.2962, 0.0503, 0.325], ["H", "2a", 0.2877, 0.9747, 0.4795], ["H", "2a", 0.299, 0.4205, 0.1637], ["H", "2a", 0.3166, 0.8209, 0.9749], ["H", "2a", 0.3669, 0.5973, 0.4465], ["H", "2a", 0.3921, 0.6909, 0.3011], ["H", "2a", 0.4175, 0.3002, 0.8976], ["H", "2a", 0.4323, 0.8977, 0.7023], ["H", "2a", 0.5005, 0.7951, 0.4605], ["O", "2a", 0.1934, 0.708, 0.6093], ["Cl", "2a", 0.0215, 0.245, 0.2308], ["Cl", "2a", 0.0842, 0.7512, 0.1415], ["Cl", "2a", 0.1766, 0.1777, 0.6776]], "relaxed_in": "r²SCAN+rVV10", "starting_structure": "a measured one from the Crystallography Open Database"}, "values": {"sites": {"C1": {"Vzz_1e21_V_per_m2": 4.3, "asymmetry": 0.41}, "C2": {"Vzz_1e21_V_per_m2": 4.71, "asymmetry": 0.32}, "C3": {"Vzz_1e21_V_per_m2": 4.33, "asymmetry": 0.29}, "C4": {"Vzz_1e21_V_per_m2": 4.64, "asymmetry": 0.17}, "C5": {"Vzz_1e21_V_per_m2": 1.13, "asymmetry": 0.76}, "C6": {"Vzz_1e21_V_per_m2": 3.8, "asymmetry": 0.04}, "C7": {"Vzz_1e21_V_per_m2": 3.1, "asymmetry": 0.04}, "C8": {"Vzz_1e21_V_per_m2": 3.07, "asymmetry": 0.1}, "C9": {"Vzz_1e21_V_per_m2": 0.65, "asymmetry": 0.17}, "C10": {"Vzz_1e21_V_per_m2": 2.15, "asymmetry": 0.57}, "C11": {"Vzz_1e21_V_per_m2": 3.4, "asymmetry": 0.13}, "C12": {"Vzz_1e21_V_per_m2": 3.43, "asymmetry": 0.14}, "H1": {"Vzz_1e21_V_per_m2": 2.61, "asymmetry": 0.03, "isotope": "2H", "quadrupole_coupling_size_MHz": 0.18, "highest_NQR_line_MHz": 0.136}, "H2": {"Vzz_1e21_V_per_m2": 2.63, "asymmetry": 0.02, "isotope": "2H", "quadrupole_coupling_size_MHz": 0.182, "highest_NQR_line_MHz": 0.137}, "H3": {"Vzz_1e21_V_per_m2": 2.66, "asymmetry": 0.03, "isotope": "2H", "quadrupole_coupling_size_MHz": 0.184, "highest_NQR_line_MHz": 0.139}, "H4": {"Vzz_1e21_V_per_m2": 2.82, "asymmetry": 0.04, "isotope": "2H", "quadrupole_coupling_size_MHz": 0.195, "highest_NQR_line_MHz": 0.148}, "H5": {"Vzz_1e21_V_per_m2": 2.74, "asymmetry": 0.03, "isotope": "2H", "quadrupole_coupling_size_MHz": 0.189, "highest_NQR_line_MHz": 0.143}, "H6": {"Vzz_1e21_V_per_m2": 2.73, "asymmetry": 0.06, "isotope": "2H", "quadrupole_coupling_size_MHz": 0.189, "highest_NQR_line_MHz": 0.144}, "H7": {"Vzz_1e21_V_per_m2": 2.83, "asymmetry": 0.06, "isotope": "2H", "quadrupole_coupling_size_MHz": 0.195, "highest_NQR_line_MHz": 0.149}, "H8": {"Vzz_1e21_V_per_m2": 2.91, "asymmetry": 0.05, "isotope": "2H", "quadrupole_coupling_size_MHz": 0.201, "highest_NQR_line_MHz": 0.154}, "H9": {"Vzz_1e21_V_per_m2": 2.8, "asymmetry": 0.03, "isotope": "2H", "quadrupole_coupling_size_MHz": 0.193, "highest_NQR_line_MHz": 0.147}, "H10": {"Vzz_1e21_V_per_m2": 2.83, "asymmetry": 0.02, "isotope": "2H", "quadrupole_coupling_size_MHz": 0.196, "highest_NQR_line_MHz": 0.148}, "H11": {"Vzz_1e21_V_per_m2": 2.84, "asymmetry": 0.07, "isotope": "2H", "quadrupole_coupling_size_MHz": 0.196, "highest_NQR_line_MHz": 0.151}, "H12": {"Vzz_1e21_V_per_m2": 2.87, "asymmetry": 0.05, "isotope": "2H", "quadrupole_coupling_size_MHz": 0.199, "highest_NQR_line_MHz": 0.151}, "H13": {"Vzz_1e21_V_per_m2": 2.84, "asymmetry": 0.03, "isotope": "2H", "quadrupole_coupling_size_MHz": 0.196, "highest_NQR_line_MHz": 0.148}, "O": {"Vzz_1e21_V_per_m2": -17.8, "asymmetry": 0.3, "isotope": "17O", "quadrupole_coupling_size_MHz": 11.0, "highest_NQR_line_MHz": 3.25}, "Cl1": {"Vzz_1e21_V_per_m2": 35.8, "asymmetry": 0.08, "Vzz_axis": "towards a neighbouring C", "isotope": "35Cl", "quadrupole_coupling_size_MHz": 70.7, "highest_NQR_line_MHz": 35.4}, "Cl2": {"Vzz_1e21_V_per_m2": 33.5, "asymmetry": 0.04, "Vzz_axis": "towards a neighbouring C", "isotope": "35Cl", "quadrupole_coupling_size_MHz": 66.1, "highest_NQR_line_MHz": 33.1}, "Cl3": {"Vzz_1e21_V_per_m2": 36.8, "asymmetry": 0.01, "Vzz_axis": "towards a neighbouring C", "isotope": "35Cl", "quadrupole_coupling_size_MHz": 72.7, "highest_NQR_line_MHz": 36.4}}}, "ground_state": {"method": "r²SCAN+rVV10", "program": "dft", "energy_above_hull_meV_per_atom": 159, "magnetic_order": "none"}, "notes_on_the_results": {"notes": ["By Löwdin's projections, Cl1's p orbital along the axis of Vzz holds 1.28 electrons, and the two across it 1.96 each on average; Cl2's p orbital along the axis of Vzz holds 1.32 electrons, and the two across it 1.95 each on average; Cl3's p orbital along the axis of Vzz holds 1.26 electrons, and the two across it 1.95 each on average. These counts move charge from anions to cations, so they compare only between sites with like neighbours, and to about 0.03 electron. In our tests such counts followed large changes of a gradient, but not always those of about 10%.", "The remaining notes are on the crystal's structure and ground state.", "Its volume ends 8% smaller than in the measured structure from which it began. The calculation leaves out thermal and zero-point expansion."]}, "run_times": {"this_property": ["r²SCAN+rVV10 single point with electric field gradients (58 atoms, 72 k-points): 29 s on 16 vCPUs (AMD EPYC).", "r²SCAN+rVV10 single point (58 atoms, 72 k-points): 46 s on 16 vCPUs (AMD EPYC).", "Together these used 20 vCPU-minutes."]}}